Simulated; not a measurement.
{"formula": "Ag3Zn4Ga", "space_group": "P4/mmm", "property": "orbital make-up of the electronic states", "method": {"name": "r²SCAN, with Löwdin's projections of the states", "program": "our DFT code", "known_error": "In our tests on 61 crystals, our DFT code and VASP agreed within 0.05 eV on a centre and 1 point on a share nine times in ten, but another choice of orbitals often changes a share by 10 to 60% of itself, and typically moves a centre by 0.1 eV, or by 0.3 for an early metal's d and 0.7 for a metal's p."}, "notes": ["Our DFT code projects the states on free atoms' orbitals, made orthogonal by Löwdin's method, and our own script averages over energy, so counts and shares are approximate.", "A shell's centre is the mean energy of the middle 80% of its filled states, over all its element's atoms, and its marks are the means around their 10% and 90% points. Its count includes its share of the bonds, so a formally empty shell has one too.", "In our tests against measurement (in arXiv:1505.05245 and arXiv:2007.11150), r²SCAN put the d states of Zn and Cd 1.6 to 3.2 eV too high.", "Energies are from the Fermi level, and states are counted down to −12 eV, or −17 for Zn 3d, Ga 4s and Ga 4p. A shell may have gaps between its marks, so its centre is a mean and needn't be a level. Weight in a distant band can pull a mark far out, and the centre too.", "Densities of states are of both spins, and are converged to about 5%, except beside narrow peaks and in dips. Those at the Fermi level are averaged over about 0.1 eV, so beside a steep edge they take in its tail."], "caution": "Some of these results are doubtful; see the notes after them.", "values": {"filled_shells": {"Ag 4d": {"electrons_per_atom": 9.9, "centre_eV": -5.48, "lower_mark_eV": -6.9, "upper_mark_eV": -4.4}, "Zn 3d": {"electrons_per_atom": 10.0, "centre_eV": -7.92, "lower_mark_eV": -8.3, "upper_mark_eV": -7.3}, "Ga 4s": {"electrons_per_atom": 1.4, "centre_eV": -6.29, "lower_mark_eV": -10.6, "upper_mark_eV": -1.4}, "Ga 4p": {"electrons_per_atom": 2.7, "centre_eV": -4.38, "lower_mark_eV": -9.1, "upper_mark_eV": -1.0}}, "states_at_the_fermi_level_per_eV_per_atom": 0.31, "mean_states_per_eV_per_atom_in_ranges_from_the_fermi_level": {"−1.5 to 0 eV": 0.26, "−0.3 to 0 eV": 0.28, "0 to 0.3 eV": 0.31, "0 to 1.5 eV": 0.28}, "shares_at_the_fermi_level_percent": {"Ga 4p": 11, "Ga 4s": 6, "Ag 4d": 5, "Zn 3d": 1, "the rest": 77}, "states_at_the_fermi_level_per_eV_per_atom_of_its_element": {"Ag 4d": 0.043, "Zn 3d": 0.007, "Ga 4s": 0.14, "Ga 4p": 0.26}}, "structure": {"cell": {"a": 2.833, "c": 15.635}, "sites": [["Ag", "1a", 0, 0, 0], ["Ag", "2g", 0, 0, 0.248], ["Zn", "2h", 0.5, 0.5, 0.1238], ["Zn", "2h", 0.5, 0.5, 0.3746], ["Ga", "1b", 0, 0, 0.5]], "relaxed_in": "r²SCAN", "starting_structure": "a calculated one from the Alexandria database"}, "ground_state": {"method": "r²SCAN", "program": "our DFT code", "energy_above_hull_meV_per_atom": 65, "magnetic_order": "none"}, "notes_on_the_results": {"notes": ["Within 1.5 eV of the Fermi level the density of states, per eV and atom and averaged over about 0.1 eV, is highest (0.33) at +0.35 eV. Within 1.5 eV of the Fermi level it is lowest (0.24) at −0.45 eV.", "The rest of the states lies in shells that aren't named, such as most elements' outer s, or in no orbital, as between the atoms. At the Fermi level it is so large that the named shells are a poor description. Most metals' empty p shells aren't projected on, so their neighbours' counts and shares take in part of that weight."]}, "run_times": {"this_property": ["Our DFT code, r²SCAN single point with density of states (8 atoms, 507 k-points, 2,645-point k-mesh for the density of states): 15 s on 16 vCPUs (AMD EPYC)."]}}